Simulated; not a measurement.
{"formula": "Y2Al3Sn", "space_group": "Pmm2", "property": "electric field gradients and quadrupole couplings", "method": {"name": "r²SCAN", "program": "dft", "known_error": "In our tests on 74 crystals, 83 quadrupole couplings of various elements lay typically 10% from the measured ones, and within 25% four times in five, though small ones can be far off."}, "notes": ["The gradients are for atoms at rest. Vzz is the tensor's principal value of largest size. A coupling is the size of eQVzz/h, for the isotope's tabulated quadrupole moment Q (Stone, IAEA, INDC(NDS)-0833, 2021). A site's number counts its element's sites in the structure's order.", "Spin–orbit coupling is left out, which can move the gradients at and beside Sn. In our tests it moved some heavy elements' by next to nothing, and Bi's in Bi₂Se₃ by over half."], "caution": "Some of these results are doubtful; see the notes after them.", "structure": {"cell": {"a": 4.067, "b": 4.415, "c": 7.671}, "sites": [["Y", "1a", 0, 0, 0], ["Y", "1b", 0, 0.5, 0.4882], ["Al", "1c", 0.5, 0, 0.3235], ["Al", "1c", 0.5, 0, 0.6487], ["Al", "1d", 0.5, 0.5, 0.1707], ["Sn", "1d", 0.5, 0.5, 0.8301]], "relaxed_in": "r²SCAN", "starting_structure": "a guess, made by putting other elements into another crystal's structure, and relaxing or resizing it with learned potentials"}, "values": {"sites": {"Y1": {"Vzz_1e21_V_per_m2": 0.74, "asymmetry": 0.09}, "Y2": {"Vzz_1e21_V_per_m2": 1.12, "asymmetry": 0.02}, "Al1": {"Vzz_1e21_V_per_m2": 0.94, "asymmetry": 0.04, "Vzz_axis": "along a", "isotope": "27Al", "quadrupole_coupling_size_MHz": 3.34, "highest_NQR_line_MHz": 1.0}, "Al2": {"Vzz_1e21_V_per_m2": 0.77, "asymmetry": 0.79, "Vzz_axis": "along b", "isotope": "27Al", "quadrupole_coupling_size_MHz": 2.72, "highest_NQR_line_MHz": 0.746}, "Al3": {"Vzz_1e21_V_per_m2": -1.18, "asymmetry": 0.22, "Vzz_axis": "along b", "isotope": "27Al", "quadrupole_coupling_size_MHz": 4.17, "highest_NQR_line_MHz": 1.24}, "Sn": {"Vzz_1e21_V_per_m2": -4.29, "asymmetry": 0.16}}}, "ground_state": {"method": "r²SCAN", "program": "dft", "energy_above_hull_meV_per_atom": 79, "magnetic_order": "none"}, "notes_on_the_results": {"notes": ["By Löwdin's projections, Al1's p orbital along the axis of Vzz holds 0.86 electrons, and the two across it 0.80 each on average; Al2's p orbital along the axis of Vzz holds 0.71 electrons, and the two across it 0.83 each on average; Al3's p orbital along the axis of Vzz holds 0.80 electrons, and the two across it 0.80 each on average. These counts move charge from anions to cations, so they compare only between sites with like neighbours, and to about 0.03 electron. In our tests an imbalance of under 0.2 electron followed the gradient poorly.", "At Y1, Y2 and Sn, a coarser mesh of k-points may change the gradient by up to a quarter, or by 0.04 × 10²¹ V/m² where it is small."]}, "run_times": {"this_property": ["r²SCAN single point with electric field gradients (6 atoms, 2,880 k-points): 25 s on 16 vCPUs (Intel Xeon).", "r²SCAN single point with electric field gradients (6 atoms, 1,320 k-points): 51 s on 4 vCPUs (Intel Xeon).", "r²SCAN single point (6 atoms, 640 k-points): 29 s on 4 vCPUs (Intel Xeon).", "Together these used 12 vCPU-minutes."]}}